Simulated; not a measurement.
{"formula": "LaAu2", "space_group": "I4_1/amd", "property": "plasma frequency and Fermi velocity", "method": {"name": "r²SCAN", "program": "The DFT code and BoltzTraP2 26.3.1", "known_error": "In our tests on 28 metals, its plasma frequencies missed the measured ones by 13% in the median and were mostly too high, most of all in the magnets Fe and FeSn, at 1.7 and 2.6 times the measured."}, "notes": ["BoltzTraP2 interpolated the bands from 918 irreducible k-points. The sums over the Fermi surface are at 300 K, without spin–orbit coupling. The plasma frequency is Drude's, unscreened. All electrons are taken to have one mean free path λ, which isn't calculated. Correlations that make electrons heavier are left out."], "caution": "The crystal's structure or ground state is in some doubt; see the notes after the results.", "structure": {"origin_choice": 2, "cell": {"a": 4.092, "c": 18.116}, "sites": [["La", "4a", 0, 0.75, 0.125], ["Au", "8e", 0, 0.25, 0.2992]], "relaxed_in": "r²SCAN", "starting_structure": "a calculated one from the Alexandria database"}, "values": {"plasma_frequency_eV": 3.73, "rms_fermi_velocity_1e5_m_per_s": 5.37, "resistivity_times_mean_free_path_1e-16_ohm_m2": 20.2, "lowest_plasma_frequency_eV": 3.3, "highest_plasma_frequency_eV": 3.93, "resistivity_times_mean_free_path_along_best_axis_1e-16_ohm_m2": 19.0, "resistivity_times_mean_free_path_along_worst_axis_1e-16_ohm_m2": 23.0}, "ground_state": {"method": "r²SCAN", "program": "dft", "energy_above_hull_meV_per_atom": 43, "magnetic_order": "none"}, "notes_on_the_results": {"notes": ["The plasma frequency is 3.93 eV in the ab plane and 3.30 along c, with a root mean square of 3.73. On their own k-mesh, these sums have 0.47 states per eV and atom at the Fermi level.", "The resistivity times λ is 19.0 × 10⁻¹⁶ Ω m² in the ab plane and 23.0 along c, with a harmonic mean of 20.2.", "The remaining notes are on the crystal's structure and ground state.", "The crystal lies 43 meV per atom above another structure of this formula, one built by analogy with a form of LaCu₂, in space group P6/mmm.", "Another structure of this formula, one from the Materials Project in space group Imma, lies 41 meV per atom below the crystal."]}, "run_times": {"this_property": ["r²SCAN single point with band energies, 2 runs (6 atoms, 400 k-points): 24 s (bands at 60 k-points) and 35 s (bands at 157 k-points) on 4 vCPUs (Intel Xeon).", "r²SCAN single point with band energies, 5 runs (6 atoms, 400 k-points): from 10 s (bands at 320 k-points) to 29 s (bands at 918 k-points) on 16 vCPUs (Intel Xeon), summing to 78 s.", "BoltzTraP2, band interpolation and Boltzmann transport, 4 runs (6 atoms): from 5 s (5 bands, 60 irreducible k-points) to 11 s (6 bands, 918 irreducible k-points) on 4 vCPUs (Intel Xeon), summing to 29 s.", "Together these used 27 vCPU-minutes."]}}